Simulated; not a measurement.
{"step": "(Cp)* + O* → cyclo[CCHCHCHCH]* + OH*", "abbreviations": {"Cp": "cyclopentadienyl, C5H5"}, "face": "Ir(211)", "about": "Part of a network of reactions for the thermal atomic layer deposition of Ir on itself. The slab was cut from the crystal at rev-vdW-DF2's lattice (a = 3.859 Å), and is 8.5 Å thick, with its lowest 50% of atoms held. It has (111) terraces three atoms wide, between (100) steps. In rev-vdW-DF2's tests of this slab with Cl, CO and an adatom, a finer k-mesh than the energies' moved an energy of adsorption by up to 0.008 eV (0.4%), a wider cell (where the site was the same) by 0.009 eV (0.5%), and more held layers by 0.02 eV (1.2%), where the percentages are of those energies' mean size.", "method": "Plane-wave PAW DFT in our DFT code. rev-vdW-DF2 made the structures and vibrations, from starts that learned potentials proposed, and r²SCAN+rVV10, optB88-vdW and RPBE are single points on those structures. optB88-vdW is close kin to rev-vdW-DF2, so their agreement shows little, and RPBE has no dispersion, so it binds large fragments too weakly. A star marks what is adsorbed. Each fragment is alone in its cell on a clean face, where a film that grows is crowded and rough. Energies are electronic, with no zero-point energy unless they say so. The slab is Ir72, with its lowest 36 atoms held, in a cell of 1.09 nm² by 25 Å, with a dipole correction. Its k-mesh is 2×2 shifted for structures and 3×3 shifted for energies, which are extrapolated from a Gaussian smearing of 0.2 eV. Each energy had a search for lower electronic states. rev-vdW-DF2's also tested for a magnet, and the other methods have spin only where it found one. Wavenumbers are with the slab held still, so by the reduced mass the stretch of a bond to one of its atoms is too low, by up to about half where that atom is much the lighter. Reactants and products are each at their lowest found, and apart, from runs that aren't among those timed here. Atoms count as bonded within 1.22 times the sum of their covalent radii plus 0.1 Å, and hollows of different stacking aren't told apart.", "search": "The learned potential PET-MAD began 18 scans and 40 guesses with the bonds half made, and refined the lowest, which it also tried at 24 other places. Another learned potential climbed from 32 copies of the lowest tops. DFT tried 4 of the lowest paths, and a lower one may exist. Moves between sites and conformers are taken to be faster than the step. One calculator jumped between all these structures, which is the likely cause of any warning on its trajectory's energy.", "known_errors": ["Against 15 barriers of small molecules on Ru, Rh, Ir and NiAl, derived from measurements (three are those of functionals that match molecular beams, one of them RPBE), the mean absolute error was 0.41 eV (46% of the mean size) in rev-vdW-DF2, 0.50 (55%) in r²SCAN+rVV10, 0.35 (39%) in optB88-vdW and 0.16 (18%) in RPBE. On average rev-vdW-DF2 put the 7 from the gas 0.56 eV (77%) too low, the 5 splittings on the surface 0.29 eV (31%) too low and the 3 recombinations 0.28 eV (22%) too high. In rev-vdW-DF2, 29 differences between them of over 0.2 eV (0.87 on average) were 58% off, and 86% had the right sign. So rev-vdW-DF2 missed our pass mark (0.2 eV and 25%, with differences under 50% off and 85% right in sign). RPBE met it. Trends between faces are barely tested. No measured case had a halogen, a precursor or a large ligand, or was on Mo or a silicide.", "A random 162 steps were searched again on PET-MAD alone, about three times as hard and from another seed. In rev-vdW-DF2 its top was over 0.1 eV lower (about 14% of a typical barrier) in 24, and that much higher in 11. Only 10 of the lower ones were converged saddles that lead to the products, and those were at most 0.5 eV lower.", "As a test of the program alone, VASP made r²SCAN+rVV10 single points on the same structures for 1099 steps of smaller fragments without spin. Its barriers differed from our DFT code's by a mean 0.004 eV (0.6% of their mean size), and by at most 0.03."], "outcome": "The top is a saddle that was converged on DFT's forces, with a negative curvature along its mode. DFT relaxations from its two sides gave the structures before and after it. Those could stop at 0.05 eV/Å, so either may be a shelf and no true minimum.", "top_above_the_reactants_eV": {"rev-vdW-DF2": 1.74, "r²SCAN+rVV10": 1.81, "optB88-vdW": 1.84, "RPBE": 2.19, "range": "0.45 eV, 24% of their mean size (0.10 eV without RPBE)"}, "reaction_energy_eV": {"rev-vdW-DF2": 0.4, "r²SCAN+rVV10": 0.22, "optB88-vdW": 0.52, "RPBE": 0.79, "range": "0.57 eV, 118% of their mean size (0.30 eV without RPBE)", "signs": "agree"}, "rates": {"about": "By transition-state theory, at kT/h over the highest in free energy of the top and the two sides, with no tunnelling, diffusion or count of equivalent paths. Where two fragments meet, a constant is per site, and is to be multiplied by both coverages. The adsorbate's atoms vibrate harmonically on a rigid slab, with imaginary modes and those under 50 cm⁻¹ raised to that, which understates the entropy of what is loosely bound.", "°C": [200, 300, 400], "forward": {"rev-vdW-DF2_zero_point_change_to_the_top_eV": -0.2, "rev-vdW-DF2_prefactor_over_the_top_at_300_°C_per_s": "8.4e+12", "log10_rate_constant_per_s": {"rev-vdW-DF2": [-3.6, -0.6, 1.5], "r²SCAN+rVV10": [-4.3, -1.2, 1.0], "optB88-vdW": [-4.6, -1.4, 0.8], "RPBE": [-8.3, -4.6, -1.9], "range": [4.7, 4.0, 3.4], "range_without_RPBE": [1.0, 0.8, 0.7]}}, "backward": {"rev-vdW-DF2_zero_point_change_to_the_top_eV": -0.16, "rev-vdW-DF2_prefactor_over_the_top_at_300_°C_per_s": "3.8e+12", "log10_rate_constant_per_s": {"rev-vdW-DF2": [0.0, 2.2, 3.8], "r²SCAN+rVV10": [-2.6, 0.1, 2.0], "optB88-vdW": [0.2, 2.4, 4.0], "RPBE": [-0.7, 1.7, 3.3], "range": [2.8, 2.3, 2.0], "range_without_RPBE": [2.8, 2.3, 2.0]}}}, "in_rev-vdW-DF2": {"apart": {"(Cp)*": "C to 1 Ir (×5)", "O*": "O to 2 Ir", "cyclo[CCHCHCHCH]*": "C to 1 Ir (×5)", "OH*": "O to 2 Ir"}, "along_the_path": {"before": {"eV_against_the_top_on_the_structures_mesh": -1.34, "parting_C9–H10_Å": 1.11, "forming_H10–O11_Å": 2.86, "bonded": "C to 1 Ir (×5); O to 2 Ir"}, "top": {"eV_against_the_top_on_the_structures_mesh": 0.0, "parting_C9–H10_Å": 1.46, "forming_H10–O11_Å": 1.3, "bonded": "C to 1 Ir (×5); O to 2 Ir"}, "after": {"eV_against_the_top_on_the_structures_mesh": -1.22, "parting_C9–H10_Å": 3.41, "forming_H10–O11_Å": 0.98, "bonded": "C to 1 Ir (×5); O to 2 Ir"}}, "at_the_top": {"bonds_to_the_slab_Å": {"C1–Ir(s)": [2.39], "C3–Ir(s)": [2.13], "C5–Ir(s)": [2.13], "C7–Ir(s)": [2.42], "C9–Ir(s)": [2.08], "O11–Ir(s)": [2.05, 2.05]}, "own_bonds_Å": {"C1–C3": 1.48, "C3–C5": 1.5, "C5–C7": 1.48, "C1–C9": 1.47, "C7–C9": 1.47}, "bader_charge_e": -0.82, "bader_charges_e": {"C1": -0.08, "C3": -0.11, "C5": -0.11, "C7": -0.08, "C9": -0.24, "O11": -0.86}, "work_function_eV": {"clean": 5.53, "with_it": 5.02}, "d_band_centre_of_the_bonded_atoms_when_clean_eV": -2.05, "largest_move_of_a_slab_atom_Å": 0.11, "wavenumbers_cm-1": "1759i 143 182 212 235 248 294 366 445 499 564 597 747 785 793 801 855 889 905 940 951 1008 1091 1136 1206 1210 1243 1271 1298 2984 2995 3044 3050", "structure_Å": "C1 0.00 0.00 1.13; H2 -0.52 0.92 1.39; C3 -0.52 -1.29 1.63; H4 -1.19 -1.28 2.50; C5 0.64 -2.24 1.63; H6 0.78 -2.90 2.50; C7 1.81 -1.47 1.14; H8 2.82 -1.80 1.39; C9 1.46 -0.06 1.01; H10 2.34 1.02 1.46; O11 3.16 2.03 1.51; Ir(s) -0.34 -0.05 -1.24; Ir(s) -1.79 -1.90 0.03; Ir(s) 0.31 -3.61 0.03; Ir(s) 1.83 -1.82 -1.25; Ir(s) 2.13 0.76 -0.78; Ir(s) 4.56 1.57 0.08; Ir(s) 2.44 3.30 0.08"}}, "run_times": ["a search for a fragment's poses with the learned potential PET-MAD (82 atoms): 530 s on 16 vCPUs (AMD EPYC).", "a search for a step's saddles with the learned potential PET-MAD (83 atoms): 507 s on 16 vCPUs (AMD EPYC).", "rev-vdW-DF2 search for a saddle and its ends in our DFT code, with the learned potential PET-MAD choosing the steps, 2 runs (83 atoms): 601 to 1,083 s each on 16 vCPUs (AMD EPYC).", "rev-vdW-DF2 relaxation of a slab in our DFT code (72 atoms): 37 s on 16 vCPUs (AMD EPYC).", "rev-vdW-DF2 single point on a slab in our DFT code, with a search for lower electronic states, 3 runs (72 to 83 atoms): 23 to 419 s each on 16 vCPUs (AMD EPYC).", "r²SCAN+rVV10 single point on a slab in our DFT code, with a search for lower electronic states, 2 runs (72 to 83 atoms): 120 to 193 s each on 16 vCPUs (AMD EPYC).", "optB88-vdW single point on a slab in our DFT code, with a search for lower electronic states, 2 runs (72 to 83 atoms): 48 to 73 s each on 16 vCPUs (AMD EPYC).", "RPBE single point on a slab in our DFT code, with a search for lower electronic states, 2 runs (72 to 83 atoms): 37 to 86 s each on 16 vCPUs (AMD EPYC, Intel Xeon).", "searches for saddles and their ends with a learned potential, and not DFT (83 atoms): 20 s on one shared H100.", "rev-vdW-DF2 force constants of an adsorbate by finite differences in our DFT code, 2 runs (83 atoms): 636 to 1,517 s each on 16 vCPUs (AMD EPYC, Intel Xeon)."]}